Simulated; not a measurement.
{"formula": "Nb4MoS10", "space_group": "R3m", "property": "electric field gradients and quadrupole couplings", "method": {"name": "r²SCAN+rVV10", "program": "dft", "known_error": "In our tests on 74 crystals, none a known magnet or with a U, 83 quadrupole couplings lay typically 10% from the measured ones, but small ones can be far off, and in four salts with nearly degenerate d orbitals Fe's Mössbauer splittings were mostly 1.6 to 3 times too large."}, "notes": ["The gradients are for atoms at rest. Vzz is the tensor's principal value of largest size. A coupling is the size of eQVzz/h, for the isotope's tabulated quadrupole moment Q (Stone, IAEA, INDC(NDS)-0833, 2021). A site's number counts its element's sites in the structure's order.", "The gradients are those of the magnetic state, whose order, uneven filling of the orbitals or slight distortion can give a site a gradient or an asymmetry that the structure's symmetry forbids. Where it makes a site's atoms differ, the largest is given. An NQR line leaves out the hyperfine field of that order, which would split it.", "The remaining notes are on the crystal's structure and ground state.", "r²SCAN+rVV10 can give a metal moments that are too large, or that the real one lacks, and can choose the wrong order."], "caution": "The crystal's structure or ground state is in some doubt; see the notes after the results.", "values": {"sites": {"Nb1": {"Vzz_1e21_V_per_m2": -7.66, "asymmetry": 0.0, "Vzz_axis": "along c", "isotope": "93Nb", "quadrupole_coupling_size_MHz": 59.3, "highest_NQR_line_MHz": 9.88}, "Nb2": {"Vzz_1e21_V_per_m2": -7.67, "asymmetry": 0.0, "Vzz_axis": "along c", "isotope": "93Nb", "quadrupole_coupling_size_MHz": 59.4, "highest_NQR_line_MHz": 9.89}, "Nb3": {"Vzz_1e21_V_per_m2": -7.86, "asymmetry": 0.0, "Vzz_axis": "along c", "isotope": "93Nb", "quadrupole_coupling_size_MHz": 60.8, "highest_NQR_line_MHz": 10.1}, "Nb4": {"Vzz_1e21_V_per_m2": -7.85, "asymmetry": 0.0, "Vzz_axis": "along c", "isotope": "93Nb", "quadrupole_coupling_size_MHz": 60.8, "highest_NQR_line_MHz": 10.1}, "Mo": {"Vzz_1e21_V_per_m2": -8.73, "asymmetry": 0.0, "isotope": "95Mo", "quadrupole_coupling_size_MHz": 4.65, "highest_NQR_line_MHz": 1.39}, "S1": {"Vzz_1e21_V_per_m2": -3.02, "asymmetry": 0.0, "isotope": "33S", "quadrupole_coupling_size_MHz": 5.07, "highest_NQR_line_MHz": 2.53}, "S2": {"Vzz_1e21_V_per_m2": -3.09, "asymmetry": 0.0, "isotope": "33S", "quadrupole_coupling_size_MHz": 5.19, "highest_NQR_line_MHz": 2.6}, "S3": {"Vzz_1e21_V_per_m2": -2.97, "asymmetry": 0.0, "isotope": "33S", "quadrupole_coupling_size_MHz": 4.98, "highest_NQR_line_MHz": 2.49}, "S4": {"Vzz_1e21_V_per_m2": -3.06, "asymmetry": 0.0, "isotope": "33S", "quadrupole_coupling_size_MHz": 5.14, "highest_NQR_line_MHz": 2.57}, "S5": {"Vzz_1e21_V_per_m2": -2.96, "asymmetry": 0.0, "isotope": "33S", "quadrupole_coupling_size_MHz": 4.97, "highest_NQR_line_MHz": 2.48}, "S6": {"Vzz_1e21_V_per_m2": -3.0, "asymmetry": 0.0, "isotope": "33S", "quadrupole_coupling_size_MHz": 5.04, "highest_NQR_line_MHz": 2.52}, "S7": {"Vzz_1e21_V_per_m2": -3.01, "asymmetry": 0.0, "isotope": "33S", "quadrupole_coupling_size_MHz": 5.05, "highest_NQR_line_MHz": 2.53}, "S8": {"Vzz_1e21_V_per_m2": -3.1, "asymmetry": 0.0, "isotope": "33S", "quadrupole_coupling_size_MHz": 5.2, "highest_NQR_line_MHz": 2.6}, "S9": {"Vzz_1e21_V_per_m2": -5.81, "asymmetry": 0.0, "isotope": "33S", "quadrupole_coupling_size_MHz": 9.74, "highest_NQR_line_MHz": 4.87}, "S10": {"Vzz_1e21_V_per_m2": -6.04, "asymmetry": 0.0, "isotope": "33S", "quadrupole_coupling_size_MHz": 10.1, "highest_NQR_line_MHz": 5.07}}}, "structure": {"cell": {"a": 3.31, "c": 91.705}, "sites": [["Nb", "3a", 0, 0, 0], ["Nb", "3a", 0, 0, 0.2009], ["Nb", "3a", 0, 0, 0.4003], ["Nb", "3a", 0, 0, 0.8006], ["Mo", "3a", 0, 0, 0.6004], ["S", "3a", 0, 0, 0.1168], ["S", "3a", 0, 0, 0.1511], ["S", "3a", 0, 0, 0.3162], ["S", "3a", 0, 0, 0.3504], ["S", "3a", 0, 0, 0.5172], ["S", "3a", 0, 0, 0.5514], ["S", "3a", 0, 0, 0.7165], ["S", "3a", 0, 0, 0.7507], ["S", "3a", 0, 0, 0.9172], ["S", "3a", 0, 0, 0.9502]], "relaxed_in": "r²SCAN+rVV10", "starting_structure": "a calculated one, made by putting other elements into a structure from the Materials Project or the Crystallography Open Database and relaxing it with the learned potential PET-OMat"}, "ground_state": {"method": "r²SCAN+rVV10", "program": "dft", "energy_above_hull_meV_per_atom": 15, "magnetic_order": "ferromagnetic", "kind_of_order_is_decided_in_this_method": false}, "notes_on_the_results": {"notes": ["By Löwdin's projections, Nb2's d orbitals hold 4.01 electrons, and dxy + dx²−y² − (dxz + dyz)/2 − dz² is +0.02, with z along the axis of Vzz; Nb3's d orbitals hold 4.01 electrons, and dxy + dx²−y² − (dxz + dyz)/2 − dz² is +0.03, with z along the axis of Vzz; Nb4's d orbitals hold 4.01 electrons, and dxy + dx²−y² − (dxz + dyz)/2 − dz² is +0.03, with z along the axis of Vzz. These counts move charge from anions to cations, so they compare only between sites with like neighbours, and to about 0.03 electron. A positive imbalance makes Vzz more positive, but uneven p orbitals, which aren't counted, often outweigh it.", "At Mo, S1, S2, S3, S4, S5, S6, S7, S8, S9 and S10, a coarser mesh of k-points may change the gradient by up to a quarter, or by 0.04 × 10²¹ V/m² where it is small.", "The remaining notes are on the crystal's structure and ground state.", "The crystal's relaxation moved far from the starting structure.", "The magnetic order is undecided, since the lowest states are too close to rank with confidence."]}, "run_times": {"this_property": ["r²SCAN+rVV10 single point with electric field gradients, 2 runs (15 atoms, spin-polarised): 2.3 min (722 k-points) and 4.3 min (400 k-points) on 16 vCPUs (AMD EPYC).", "r²SCAN+rVV10 single point (15 atoms, 512 k-points, spin-polarised): 2.4 min on 16 vCPUs (Intel Xeon).", "Together these used 2.4 vCPU-hours."]}}